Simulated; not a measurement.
{"material": "amorphous SiO₂/largely crystalline HfO₂ with an oxide layer of 50% Pb and 50% Sr", "family": "dipole layers between amorphous silica and largely crystalline hafnia", "design": {"dopant": "Sr", "codopant": "Pb", "share": 50}, "added_cations_1e14_per_cm2": {"Pb": 3.63, "Sr": 3.63}, "method": "Learned potentials made this structure. NEP89 quenched the two films, and PET-MAD relaxed them, and then, with every mass set to 25 u, melted the middle of the stack at 5000 K, held it at 3200 K for 4.5 ps, cooled it to 1400 K in 9 ps and then to 100 K, and relaxed it. r²SCAN at 500 eV (PAW, Γ point, dipole correction) then relaxed it for up to 12 steps, towards 0.12 eV/Å. Atoms tagged 0 stayed where the potentials put them, and those tagged 2 moved as one body. The undoped stacks' and crystalline oxides' values were calculated beforehand in the DFT code, with the same PAW files. A threshold shift is the vacuum step of a blank, which is the same stack with a layer of HfO₂, less this stack's.", "check_against_measurements": "This method missed its check: for six elements, differences between mean shifts were 0.32 V off, where 0.25 was allowed and predicting no change gives 0.44. That supports a large change's direction, and not its size. The other quantities are unchecked. No measured shift was compared for Pb. Measured with Sr alone, in other stacks: the most negative of five caps of unknown dose (Kirsch et al., Applied Physics Letters, 2008), whose shifts were 0.25 to 0.6 V in size (Sivasubramani et al., VLSI Symposium 2007).", "limits": "There is no silicon channel, gate metal or fixed charge, and the layer was put at the interface by hand. The potentials have no explicit long-range electrostatics. PET-MAD's energies favour large dipoles more than r²SCAN's do, so it probably exaggerates differences between layers. The slab's free faces can set its gap. The melt's height is fixed by an assumed volume for each oxide, which the added thickness mostly repeats.", "note": "This is one small glass. Its step scatters from glass to glass by 0.6 to 1.2 V, depending on the layer, so only the mean of many is a prediction. A state's shares are as the DFT code divides it among the atoms, and another division would give other shares.", "zero_of_the_shifts": "The blank only adds HfO₂ to HfO₂, which should shift nothing, yet its vacuum step lies 0.26 ± 0.05 V from that of the stack with no layer, for an unknown cause. So the zero of these shifts is unsure by about that much, and those from the blank were mostly more negative than the measured ones.", "threshold_shift_of_all_cells_V": {"mean": -1.064, "standard_error": 0.081, "cells": 126, "mean_from_the_stack_with_no_layer": -0.791}, "r2SCAN": {"vacuum_step_hafnia_less_silica_eV": -0.756, "slab_gap_eV": 3.833, "highest_filled_state_shares": {"O": 0.92, "Si": 0.03, "Hf": 0.01, "Pb": 0.04, "Sr": 0.0}, "lowest_empty_state_shares": {"O": 0.36, "Si": 0.02, "Hf": 0.02, "Pb": 0.58, "Sr": 0.02}, "threshold_shift_V": -1.098, "largest_force_left_eV_per_angstrom": 0.101, "dopants": {"Pb": {"effective_coordination_number": 2.92, "oxygen_bond_angstrom": 2.319, "share_of_its_oxygens_on_Si": 0.73, "share_of_its_oxygens_on_Hf": 0.27}, "Sr": {"effective_coordination_number": 5.32, "oxygen_bond_angstrom": 2.528, "share_of_its_oxygens_on_Si": 0.5, "share_of_its_oxygens_on_Hf": 0.55}}, "Si_O_Si_bridges": 43, "oxygens_on_one_Si": 10, "O_O_bonds": 0}, "structure_from_the_learned_potentials": {"cell_angstrom": [10.5, 10.5, 29.0], "elements": "O O O O O O O O O O Si O O Si O Si O Si Si Si O O Si O Si Si O O O O O O O O O Si Si Si Si O O O O Si Si Si Si O O O O O O Si O Si Si Si O Si Si O O O Si O O O O O O O Hf O O Hf O O O Hf Hf O Hf O Hf Hf Hf Hf O Hf O O Hf O O O Hf Hf Hf O O O O O O O O O O O O Hf Hf O Hf Hf O O O Hf O O Hf O O O O O Hf O O O O O O Hf O O Hf O O O O Hf O Pb Pb O O Sr Pb Sr O Sr O Sr O Pb O O", "tags": "0000001010011001100101110011100000010111111100110101001010111010101111111112112222111122112121221122222111122212112212111111212121221221221122221111111111111111", "positions_angstrom": [[5.554, 1.892, 6.018], [6.562, 4.452, 5.509], [10.26, 9.547, 7.455], [0.335, 1.472, 8.574], [4.855, 10.169, 7.382], [3.696, 0.195, 5.041], [6.313, 3.304, 11.516], [0.95, 10.071, 5.128], [5.263, 8.806, 16.205], [6.982, 8.707, 7.483], [5.445, 3.518, 6.312], [8.78, 6.079, 14.114], [4.937, 1.022, 11.641], [2.313, 3.588, 5.945], [0.058, 5.784, 7.72], [3.751, 6.532, 9.091], [1.797, 6.002, 12.493], [0.138, 5.9, 6.106], [1.889, 1.726, 8.177], [7.526, 7.068, 13.757], [4.656, 7.613, 8.287], [2.396, 6.504, 8.213], [4.997, 7.397, 15.437], [7.923, 3.679, 9.393], [2.177, 0.62, 5.502], [10.296, 10.442, 8.784], [6.795, 1.445, 9.845], [1.282, 0.615, 12.333], [8.823, 2.324, 11.535], [8.821, 9.131, 5.424], [3.919, 3.954, 5.854], [5.776, 3.847, 7.902], [0.394, 7.495, 5.756], [2.238, 0.575, 7.11], [6.264, 9.827, 5.242], [6.061, 0.298, 10.699], [7.304, 8.705, 5.87], [4.933, 2.619, 12.124], [1.1, 5.847, 8.948], [1.788, 8.605, 11.972], [8.89, 10.284, 9.55], [6.54, 5.829, 9.872], [3.42, 7.018, 10.64], [3.038, 3.722, 9.886], [7.601, 5.665, 5.952], [6.919, 4.729, 8.706], [8.482, 9.442, 10.893], [8.08, 7.965, 10.413], [7.612, 5.646, 7.574], [4.025, 4.915, 9.285], [9.173, 5.46, 5.505], [9.783, 9.501, 11.881], [2.057, 3.175, 7.493], [10.387, 9.056, 5.912], [0.93, 9.884, 9.848], [5.102, 0.3, 5.898], [7.638, 6.482, 10.908], [5.566, 8.991, 8.248], [1.555, 4.469, 9.774], [0.848, 9.85, 11.467], [7.565, 2.679, 10.623], [7.103, 7.134, 5.415], [6.805, 6.683, 12.321], [1.957, 2.213, 5.079], [1.912, 7.094, 11.341], [1.336, 4.87, 5.595], [5.567, 9.574, 9.76], [8.933, 5.595, 11.118], [4.78, 2.982, 13.644], [0.779, 6.892, 10.168], [2.882, 2.129, 9.427], [7.219, 10.132, 11.645], [1.247, 3.072, 18.27], [10.023, 1.617, 18.265], [1.346, 9.602, 20.286], [1.343, 7.132, 22.426], [10.119, 7.06, 18.441], [8.337, 4.314, 20.164], [8.342, 5.766, 23.902], [10.093, 4.467, 23.531], [4.845, 1.882, 22.429], [4.845, 5.763, 23.898], [10.07, 5.534, 19.839], [8.356, 1.64, 20.321], [2.948, 0.397, 19.771], [8.222, 8.084, 18.672], [6.591, 9.715, 23.528], [6.596, 4.47, 23.529], [4.868, 4.291, 19.857], [6.724, 0.347, 19.761], [6.591, 8.243, 22.136], [1.237, 4.381, 19.965], [1.342, 1.881, 22.43], [2.877, 6.813, 18.396], [1.342, 8.572, 23.951], [8.341, 0.514, 23.906], [4.783, 7.77, 18.225], [10.233, 0.308, 19.815], [10.091, 9.717, 23.529], [3.094, 2.992, 22.145], [10.093, 2.993, 22.143], [8.34, 8.572, 23.948], [4.846, 3.323, 23.956], [6.351, 6.612, 14.824], [6.304, 9.187, 18.758], [3.369, 9.243, 18.703], [1.912, 9.997, 15.431], [4.839, 0.513, 23.901], [10.093, 8.242, 22.139], [3.093, 8.244, 22.139], [1.32, 1.709, 20.265], [8.342, 7.131, 22.424], [3.088, 5.336, 19.758], [4.601, 6.435, 16.652], [4.842, 7.131, 22.424], [3.094, 4.467, 23.531], [8.55, 9.678, 19.835], [1.344, 5.762, 23.9], [9.643, 0.215, 15.378], [6.55, 5.364, 19.815], [1.282, 6.866, 20.381], [2.897, 4.124, 18.098], [1.446, 8.162, 18.853], [8.327, 6.848, 20.324], [8.344, 3.324, 23.956], [0.963, 2.575, 16.29], [10.09, 5.714, 21.944], [4.841, 1.198, 20.059], [8.343, 1.88, 22.431], [4.865, 6.869, 20.159], [1.342, 3.32, 23.959], [3.085, 0.465, 21.945], [6.946, 4.097, 17.984], [3.093, 5.716, 21.945], [10.088, 0.464, 21.946], [0.788, 0.63, 16.559], [4.842, 8.571, 23.952], [6.59, 0.465, 21.945], [8.404, 2.911, 18.692], [7.018, 1.379, 18.06], [1.34, 0.512, 23.903], [6.594, 5.715, 21.941], [6.596, 2.994, 22.142], [3.091, 9.718, 23.529], [9.89, 4.256, 18.094], [10.017, 8.462, 15.053], [10.196, 4.856, 12.659], [6.729, 6.71, 18.285], [0.303, 9.682, 17.999], [4.33, 5.468, 12.941], [10.045, 1.616, 13.371], [4.836, 2.859, 17.828], [8.431, 8.237, 16.701], [8.135, 5.636, 16.502], [3.681, 3.487, 11.373], [7.238, 10.181, 15.97], [7.94, 8.596, 13.976], [3.367, 9.827, 13.872], [2.465, 1.32, 18.036], [3.999, 7.57, 14.182]]}, "structure_after_r2SCAN": {"cell_angstrom": [10.5, 10.5, 29.0], "elements": "O O O O O O O O O O Si O O Si O Si O Si Si Si O O Si O Si Si O O O O O O O O O Si Si Si Si O O O O Si Si Si Si O O O O O O Si O Si Si Si O Si Si O O O Si O O O O O O O Hf O O Hf O O O Hf Hf O Hf O Hf Hf Hf Hf O Hf O O Hf O O O Hf Hf Hf O O O O O O O O O O O O Hf Hf O Hf Hf O O O Hf O O Hf O O O O O Hf O O O O O O Hf O O Hf O O O O Hf O Pb Pb O O Sr Pb Sr O Sr O Sr O Pb O O", "tags": "0000001010011001100101110011100000010111111100110101001010111010101111111112112222111122112121221122222111122212112212111111212121221221221122221111111111111111", "positions_angstrom": [[5.554, 1.892, 6.018], [6.562, 4.452, 5.509], [10.26, 9.547, 7.455], [0.335, 1.472, 8.574], [4.855, 10.169, 7.382], [3.696, 0.195, 5.041], [6.224, 3.356, 11.488], [0.95, 10.071, 5.128], [5.036, 8.565, 16.269], [6.982, 8.707, 7.483], [5.445, 3.518, 6.312], [8.395, 5.684, 14.111], [4.926, 1.036, 11.629], [2.313, 3.588, 5.945], [0.058, 5.784, 7.72], [3.743, 6.526, 9.095], [1.724, 5.911, 12.449], [0.138, 5.9, 6.106], [1.889, 1.726, 8.177], [7.259, 6.793, 13.742], [4.656, 7.613, 8.287], [2.39, 6.502, 8.206], [4.695, 7.256, 15.4], [7.924, 3.707, 9.425], [2.177, 0.62, 5.502], [10.296, 10.442, 8.784], [6.845, 1.475, 9.901], [1.15, 0.512, 12.454], [8.758, 2.511, 11.692], [8.821, 9.131, 5.424], [3.919, 3.954, 5.854], [5.776, 3.847, 7.902], [0.394, 7.495, 5.756], [2.238, 0.575, 7.11], [6.264, 9.827, 5.242], [6.069, 0.324, 10.708], [7.304, 8.705, 5.87], [4.879, 2.627, 12.105], [1.093, 5.849, 8.944], [1.741, 8.55, 11.979], [8.883, 10.259, 9.545], [6.454, 5.827, 9.817], [3.366, 7.002, 10.63], [3.005, 3.721, 9.876], [7.601, 5.665, 5.952], [6.919, 4.729, 8.706], [8.432, 9.403, 10.868], [7.91, 7.966, 10.389], [7.612, 5.646, 7.574], [3.994, 4.898, 9.271], [9.173, 5.46, 5.505], [9.719, 9.36, 11.862], [2.057, 3.175, 7.493], [10.387, 9.056, 5.912], [0.905, 9.904, 9.889], [5.102, 0.3, 5.898], [7.493, 6.484, 10.897], [5.566, 8.991, 8.248], [1.522, 4.455, 9.75], [0.77, 9.781, 11.506], [7.54, 2.748, 10.687], [7.103, 7.134, 5.415], [6.581, 6.589, 12.263], [1.957, 2.213, 5.079], [1.856, 7.035, 11.346], [1.336, 4.87, 5.595], [5.58, 9.617, 9.743], [8.818, 5.658, 11.139], [4.712, 2.981, 13.627], [0.736, 6.885, 10.15], [2.878, 2.12, 9.419], [7.217, 10.145, 11.655], [0.893, 2.543, 18.238], [9.703, 1.053, 18.263], [0.985, 8.988, 20.303], [0.99, 6.496, 22.436], [9.774, 6.51, 18.503], [7.98, 3.703, 20.175], [7.99, 5.131, 23.912], [9.74, 3.832, 23.541], [4.492, 1.247, 22.439], [4.492, 5.128, 23.908], [9.712, 4.939, 19.844], [8.027, 1.032, 20.325], [2.59, -0.201, 19.806], [7.846, 7.467, 18.677], [6.238, 9.08, 23.538], [6.243, 3.835, 23.539], [4.509, 3.686, 19.882], [6.393, -0.258, 19.791], [6.238, 7.608, 22.146], [0.879, 3.769, 19.952], [0.989, 1.246, 22.441], [2.549, 6.221, 18.4], [0.989, 7.936, 23.962], [7.988, -0.122, 23.916], [4.422, 7.223, 18.252], [9.894, -0.275, 19.812], [9.738, 9.082, 23.539], [2.741, 2.357, 22.155], [9.74, 2.358, 22.153], [7.987, 7.937, 23.958], [4.493, 2.688, 23.966], [6.008, 6.412, 14.751], [5.938, 8.547, 18.901], [3.023, 8.669, 18.724], [1.756, 9.599, 15.373], [4.486, -0.122, 23.911], [9.74, 7.607, 22.149], [2.74, 7.609, 22.149], [0.975, 1.088, 20.286], [7.989, 6.496, 22.434], [2.732, 4.747, 19.773], [4.203, 6.191, 16.493], [4.489, 6.496, 22.435], [2.741, 3.832, 23.541], [8.23, 9.085, 19.771], [0.991, 5.127, 23.91], [9.48, -0.275, 15.352], [6.187, 4.758, 19.82], [0.962, 6.232, 20.387], [2.564, 3.553, 18.091], [1.102, 7.56, 18.877], [7.945, 6.228, 20.318], [7.991, 2.689, 23.966], [0.648, 2.023, 16.23], [9.737, 5.079, 21.954], [4.492, 0.59, 20.078], [7.99, 1.245, 22.441], [4.506, 6.248, 20.16], [0.989, 2.685, 23.969], [2.732, -0.17, 21.955], [6.572, 3.488, 17.993], [2.74, 5.081, 21.955], [9.736, -0.171, 21.956], [0.609, 0.064, 16.584], [4.49, 7.936, 23.962], [6.237, -0.17, 21.955], [8.064, 2.33, 18.699], [6.688, 0.768, 18.085], [0.987, -0.123, 23.913], [6.242, 5.08, 21.952], [6.243, 2.358, 22.152], [2.738, 9.083, 23.54], [9.536, 3.688, 18.096], [9.769, 7.914, 15.116], [9.962, 4.61, 12.565], [6.336, 6.1, 18.257], [0.051, 9.117, 17.968], [4.08, 5.368, 13.012], [9.966, 1.359, 13.679], [4.473, 2.191, 17.926], [8.108, 7.678, 16.715], [7.498, 5.072, 16.365], [3.607, 3.461, 11.37], [7.097, 9.76, 16.004], [7.793, 8.278, 13.992], [3.215, 9.728, 13.832], [2.131, 0.767, 18.062], [3.771, 7.531, 14.115]]}, "run_times": ["melt and quench of 2 cells with the learned potential PET-MAD, 64 runs (160 atoms): 3,573 to 6,079 s each on 4 vCPUs (AMD EPYC, Intel Xeon).", "r²SCAN relaxation, 128 runs (160 atoms): 104 to 586 s each on 16 vCPUs (AMD EPYC, Intel Xeon).", "HSE06 single point, 4 runs (160 atoms): 405 to 635 s each on 16 vCPUs (AMD EPYC)."]}